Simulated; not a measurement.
{"formula": "SrPd5Sn3", "space_group": "Cmcm", "property": "Bader charges", "method": {"name": "r²SCAN, with Bader's analysis of the density", "program": "our DFT code", "known_error": "In our tests on over 100 crystals, our DFT code's and VASP's mean charges of an element differed by 0.01 e in the median, and by about 0.3 e at most, in perchlorates, where our DFT code's match a calculation with all the electrons."}, "notes": ["Sites are numbered by element in the order of the structure's list, and are given only where an element's atoms differ by 0.05 e or more.", "A Bader charge is not an oxidation state: in a salt it's usually smaller, and in an alloy it also counts how the atoms share the space.", "Our own script averages the atoms' charges, and gives any maximum of the density on a bond between two like atoms of a non-metal or metalloid to those atoms.", "Electrons between the atoms, as in an electride, count as an atom's unless the density has a maximum there.", "The values leave out spin–orbit coupling."], "structure": {"cell": {"a": 4.146, "b": 13.761, "c": 13.379}, "sites": [["Sr", "4c", 0, 0.1631, 0.25], ["Pd", "4a", 0, 0, 0], ["Pd", "8f", 0, 0.1927, 0.5713], ["Pd", "8f", 0, 0.4558, 0.1438], ["Sn", "4c", 0, 0.8935, 0.25], ["Sn", "8f", 0, 0.3772, 0.5406]], "relaxed_in": "r²SCAN", "starting_structure": "a calculated one from the Alexandria database"}, "values": {"mean_charges_e": {"Sr": 1.46, "Pd": -0.55, "Sn": 0.42}, "charges_of_unlike_sites_e": {"Pd1": -0.43, "Pd2": -0.58, "Pd3": -0.57}, "mean_basin_volumes_Å3": {"Sr": 21.5, "Pd": 20.9, "Sn": 21.6}}, "ground_state": {"method": "r²SCAN", "program": "our DFT code", "energy_above_hull_meV_per_atom": 40, "magnetic_order": "none"}, "run_times": {"this_property": ["Our DFT code, r²SCAN single point with Bader charges (18 atoms, 240 k-points): 54 s on 16 vCPUs (Intel Xeon)."]}}